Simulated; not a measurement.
{"formula": "Mg2ZrIn5", "space_group": "I4/mmm", "property": "orbital make-up of the electronic states", "method": {"name": "r²SCAN, with Löwdin's projections of the states", "program": "our DFT code", "known_error": "In our tests on 61 crystals, our DFT code and VASP agreed within 0.05 eV on a centre and 1 point on a share nine times in ten, but another choice of orbitals often changes a share by 10 to 60% of itself, and typically moves a centre by 0.1 eV, or by 0.3 for an early metal's d and 0.7 for a metal's p."}, "notes": ["Our DFT code projects the states on free atoms' orbitals, made orthogonal by Löwdin's method, and our own script averages over energy, so counts and shares are approximate.", "A shell's centre is the mean energy of the middle 80% of its filled states, over all its element's atoms, and its marks are the means around their 10% and 90% points. Its count includes its share of the bonds, so a formally empty shell has one too.", "Energies are from the Fermi level, and states are counted down to −17 eV. A shell may have gaps between its marks, so its centre is a mean and needn't be a level. Weight in a distant band can pull a mark far out, and the centre too.", "Densities of states are of both spins, and are converged to about 5%, except beside narrow peaks and in dips. Those at the Fermi level are averaged over about 0.1 eV, so beside a steep edge they take in its tail.", "The rest of the states lies in shells that aren't named, such as most elements' outer s, or in no orbital, as between the atoms. Most metals' empty p shells aren't projected on, so their neighbours' counts and shares take in part of that weight.", "These states are calculated without spin–orbit coupling, which would split In 5p."], "values": {"filled_shells": {"Zr 4d": {"electrons_per_atom": 3.2, "centre_eV": -2.02, "lower_mark_eV": -5.3, "upper_mark_eV": -0.3}, "In 5s": {"electrons_per_atom": 1.3, "centre_eV": -5.63, "lower_mark_eV": -8.8, "upper_mark_eV": -1.6}, "In 5p": {"electrons_per_atom": 2.3, "centre_eV": -3.39, "lower_mark_eV": -7.5, "upper_mark_eV": -0.8}}, "states_at_the_fermi_level_per_eV_per_atom": 0.45, "mean_states_per_eV_per_atom_in_ranges_from_the_fermi_level": {"−1.5 to 0 eV": 0.37, "−0.3 to 0 eV": 0.44, "0 to 0.3 eV": 0.51, "0 to 1.5 eV": 0.59}, "shares_at_the_fermi_level_percent": {"In 5p": 41, "Zr 4d": 29, "In 5s": 14, "the rest": 16}, "states_at_the_fermi_level_per_eV_per_atom_of_its_element": {"Zr 4d": 1.03, "In 5s": 0.1, "In 5p": 0.3}}, "structure": {"cell": {"a": 7.634, "c": 6.334}, "sites": [["Mg", "4c", 0, 0.5, 0], ["Zr", "2a", 0, 0, 0], ["In", "2b", 0, 0, 0.5], ["In", "8f", 0.25, 0.25, 0.25]], "relaxed_in": "r²SCAN", "starting_structure": "a calculated one from the Alexandria database"}, "ground_state": {"method": "r²SCAN", "program": "our DFT code", "energy_above_hull_meV_per_atom": 95, "magnetic_order": "none"}, "notes_on_the_results": {"notes": ["Within 1.5 eV of the Fermi level the density of states, per eV and atom and averaged over about 0.1 eV, is highest (0.84) at +0.85 eV. It stays above half of that from −0.18 to +1.33 eV. Within 1.5 eV of the Fermi level it is lowest (0.27) at −1.05 eV."]}, "run_times": {"this_property": ["Our DFT code, r²SCAN single point with density of states (8 atoms, 7×7×7 k-mesh, 14×14×14 k-mesh for the density of states): 15 s on 16 vCPUs (AMD EPYC)."]}}